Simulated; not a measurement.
{"fragment": "CC(O)CC(CF3)O", "formula": "C5O2F3", "face": "θ-CuAl₂(001)", "about": "Part of a network of reactions for the thermal atomic layer deposition of CuAl2 on itself. The slab was cut from the crystal at rev-vdW-DF2's lattice (a = 6.044, c = 4.870 Å), and is 7.1 Å thick, with its lowest 55% of atoms held and Al outermost. In rev-vdW-DF2 it had the lowest surface energy of 29 endings of 9 low-index faces that aren't polar, each in its smallest cell, at chemical potentials midway between those of the film's equilibria with its two neighbouring solids. In rev-vdW-DF2's tests of this slab with Cl, CO and an adatom, a finer k-mesh than the energies' moved an energy of adsorption by up to 0.07 eV (5.8%), a wider cell (where the site was the same) by 0.02 eV (1.8%), and more held layers by 0.10 eV (8.0%), where the percentages are of those energies' mean size. The film is taken to be this form of the crystal, though it may grow in another, or be amorphous.", "method": "Plane-wave PAW DFT. rev-vdW-DF2 made the structures and vibrations, from starts that learned potentials proposed, and r²SCAN+rVV10, optB88-vdW and RPBE are single points on those structures. optB88-vdW is close kin to rev-vdW-DF2, so their agreement shows little, and RPBE has no dispersion, so it binds large fragments too weakly. A star marks what is adsorbed. Each fragment is alone in its cell on a clean face, where a film that grows is crowded and rough. Energies are electronic, with no zero-point energy unless they say so. The slab is Al80Cu30, with its lowest 60 atoms held, in a cell of 1.83 nm² by 25 Å, with a dipole correction. Its k-mesh is 2×2 shifted for structures and 3×3 for energies, which are extrapolated from a Gaussian smearing of 0.2 eV. Each energy had a search for lower electronic states. rev-vdW-DF2's also tested for a magnet, and the other methods have spin only where it found one. Free molecules and solids were relaxed in rev-vdW-DF2 too, in cells and meshes of their own, and each method has one cutoff for them and the slab. Atoms count as bonded within 1.22 times the sum of their covalent radii plus 0.1 Å, and hollows of different stacking aren't told apart. Wavenumbers are with the slab held still, so by the reduced mass the stretch of a bond to one of its atoms is too low, by up to about half where that atom is much the lighter.", "search": "The learned potential PET-MAD relaxed 112 starts, which were made by docking it at random sites. It then tried 96 changes to the lowest. Another learned potential relaxed 144 more starts. DFT relaxed 4 of the proposed structures.", "known_errors": ["Against 9 binding energies of H, O and small molecules on Ru, Rh and Ir, derived from measurements, the mean absolute error was 0.33 eV (29% of the mean size) in rev-vdW-DF2, 0.49 (43%) in r²SCAN+rVV10, 0.33 (29%) in optB88-vdW and 0.29 (25%) in RPBE. In rev-vdW-DF2, all of them were too strong. RPBE's error is mostly that of NH₃ and two alkanes, which it binds too weakly or not at all. In rev-vdW-DF2, 7 differences between them of over 0.2 eV (0.61 on average) were 25% off, and 100% had the right sign. So rev-vdW-DF2 missed our pass mark (0.2 eV and 25%, with differences under 50% off and 85% right in sign). Trends between faces are barely tested. No measured case had a halogen, a precursor or a large ligand, or was on Mo or a compound.", "A random 75 early fragments were searched again, about three times as hard and from another seed. In rev-vdW-DF2 that found a state over 0.1 eV lower (3% of a mean formation energy) in 6 of them, by at most 0.8 eV. The larger ones among them had had about 50 to 65 starts on PET-MAD, where later ones have 112."], "first_starts_that_became_something_else_on_PET-MAD": {"CC(O)CC(CF2)O* + F*": 14, "cyclo[C(C(CF3)(O))C(O)C]*": 12, "CCCC(CF3)O* + O*": 5, "[O][C]1[C]2[C]1[C]2([O])[C]([F])([F])[F]*": 2, "others": 10}, "formation_energy_eV": {"reaction": "5 CH4(g) + 2 H2O(g) + 3 HF(g) → CC(O)CC(CF3)O* + 13.5 H2(g)", "rev-vdW-DF2": 7.3, "r²SCAN+rVV10": 8.22, "optB88-vdW": 6.8, "RPBE": 9.48, "range": "2.68 eV, 34% of their mean size (1.42 eV without RPBE)", "signs": "agree"}, "in_rev-vdW-DF2": {"bonded": "C to 3 Al; C to 1 Al (×2); O to 1 Al (×2)", "bonds_to_the_slab_Å": {"C1–Al(s)": [1.96, 2.03, 2.19], "C2–Al(s)": [2.25], "O3–Al(s)": [1.81], "C4–Al(s)": [1.98], "O6–Al(s)": [1.82]}, "own_bonds_Å": {"C1–C2": 1.43, "C2–O3": 1.35, "C2–C4": 1.44, "C4–C5": 1.36, "C5–O6": 1.33, "C5–C7": 1.52, "C7–F8": 1.35, "C7–F9": 1.37, "C7–F10": 1.35}, "bader_charge_e": -3.91, "bader_charges_e": {"C1": -1.71, "C2": 0.54, "O3": -1.32, "C4": -0.6, "C5": 0.64, "O6": -1.32, "C7": 1.74, "F8": -0.62, "F9": -0.63, "F10": -0.63}, "work_function_eV": {"clean": 4.06, "with_it": 4.76}, "largest_move_of_a_slab_atom_Å": 0.82, "poses_and_their_eV_above_it_on_the_structures_mesh": [["C to 3 Al; C to 1 Al (×2); O to 1 Al (×2)", 0.0], ["C to 3 Al; C to 1 Al (×2); O to 1 Al (×2)", 0.02], ["C to 3 Al; C to 1 Al (×2); O to 1 Al; O to 2 Al", 0.03], ["C to 2 Al and 1 Cu; O to 1 Al (×2); C to 1 Al", 0.14]], "structure_Å": "C1 0.00 0.00 1.28; C2 -0.83 0.96 1.92; O3 -2.17 0.77 1.95; C4 -0.36 2.32 2.03; C5 -0.83 3.45 2.62; O6 -0.71 4.67 2.10; C7 -1.61 3.45 3.93; F8 -1.15 4.39 4.79; F9 -2.92 3.74 3.68; F10 -1.57 2.26 4.56; Al(s) -0.93 -1.37 0.22; Al(s) 1.81 -0.41 0.46; Al(s) 0.28 1.89 0.20; Al(s) -3.03 1.13 0.39; Al(s) -0.37 4.83 0.33"}, "doubts": ["Some of these results are doubtful; see the notes after them."], "notes_on_the_results": {"doubts": ["It moves distant atoms of the slab by up to 0.53 Å, so its energy may include a change of the face itself."]}, "run_times": ["a search for a fragment's poses with the learned potential PET-MAD (120 atoms): 2,046 s on 16 vCPUs (AMD EPYC).", "relaxations with a learned potential, and not DFT (120 atoms): 32 s on one shared H100.", "rev-vdW-DF2 relaxation of a slab, 5 runs (110 to 120 atoms): 31 to 405 s each on 16 vCPUs (AMD EPYC, Intel Xeon).", "rev-vdW-DF2 single point on a slab, with a search for lower electronic states, 3 runs (110 to 120 atoms): 31 to 418 s each on 16 vCPUs (AMD EPYC).", "r²SCAN+rVV10 single point on a slab, with a search for lower electronic states, 2 runs (110 to 120 atoms): 165 to 306 s each on 16 vCPUs (AMD EPYC).", "optB88-vdW single point on a slab, with a search for lower electronic states, 2 runs (110 to 120 atoms): 66 to 118 s each on 16 vCPUs (AMD EPYC).", "RPBE single point on a slab, with a search for lower electronic states, 2 runs (110 to 120 atoms): 41 to 100 s each on 16 vCPUs (AMD EPYC).", "rev-vdW-DF2 force constants of an adsorbate by finite differences in the DFT code, 2 runs (120 atoms): 1,073 to 1,169 s each on 16 vCPUs (AMD EPYC)."]}